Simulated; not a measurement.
{"title": "A matched pair for the selective deposition of Ru: RuO₄, with no inhibitor, on Ru(0001) and on AlN", "precursor": "RuO₄ [ruthenium tetroxide]", "co-reactant": "H₂ [hydrogen]", "series": ["Selective deposition: each precursor, with no inhibitor, on two surfaces. The first is bare Ru(0001), and the second is AlN(0001), with NH₂ on three in four of the top Al atoms and NH₃ on the rest", "Selective deposition: RuO₄ [ruthenium tetroxide], with no inhibitor, on two surfaces. The first is bare Ru(0001), and the second is each member in turn"], "method": "Plane-wave PAW DFT, on periodic slabs. Learned potentials quenched any glass and proposed the poses and paths, and r²SCAN+rVV10 refined the lowest, so it gives the structures, bond lengths and charges. The other functionals' energies are single points on those structures, with hybrids only where the slab has a gap. A lower pose or path may exist, and only a few sorts of first reaction were searched.", "known_errors": "Such calculations failed our test of whether they predict a measured selectivity. A kinetic rule, which we fixed beforehand, turned their energies into a call of growth on one surface, on the other, or with no selectivity. It was right for 22 of 50 published cases (44%), where always saying “no selectivity” is right for 25. Of the 25 selective cases it got 6 and had 3 backwards, and it called 9 of the other 25 selective. Where all the functionals agreed it was right for 19 of 38. On 24 further cases it got 11, as does that same guess. This tests the slabs, the energies and that rule together, and says nothing of any one energy's accuracy. The simpler comparisons of rates that are given here weren't tested themselves, and neither they nor the methods' agreement should be read as a forecast of whether or where a film grows. Each surface is one small, ideal patch, which is taken to stay as it is. A rate is that of the most reactive site that was found, however scarce, so a face with few such sites can seem as reactive as one with many. Steps, grain boundaries, dirt, later reactions, the precursor's decomposition in the gas and the growth of nuclei are left out, so a ratio of first steps' rates isn't a film's selectivity. This method's transition states missed our check against measurements: r²SCAN+rVV10 put 18 of 19, mostly of small molecules on silicon and metals, lower against the gas than experiments do, and was off by 0.38 eV on average (76% of their mean size, or 3.7 decades in a rate at 250 °C), and rev-vdW-DF2 by 0.30 eV (59%). A second check judged r²SCAN+rVV10's mean errors by pass marks that we fixed beforehand. Its measurements are mostly of small molecules, and its desorptions mostly of weakly bound ones, near 200 K. The 55 free-energy barriers to desorption from metals were 22% off, mostly too high, which passes, but is no better than guessing one value for all (rev-vdW-DF2 was 30% off, mostly too low, and misses). Without Au and Ag r²SCAN+rVV10's error is 32%, which would miss. The 31 on bare oxides and graphite were 18% off, which passes (rev-vdW-DF2 was 29% off, and misses). The 20 prefactors of desorption were 1.5 decades off, mostly too high, which only just passes, but is no better than guessing one value for all. The 16 free-energy barriers to a first reaction on metals were 26% off, mostly too low, which misses (rev-vdW-DF2 was 26% off, mostly too low, and misses). The 14 free-energy barriers to a layer's decomposition on metals were 51% off, mostly too high, which misses, and is no better than guessing one value for all (rev-vdW-DF2 was 50% off, and misses). The worst was four times too high, in a perfect layer that left its fragments no free site, and 3 more layers gave no value. The 10 chances that a precursor reacts at a collision were 4.2 decades off, too high in 8, which misses, and is no better than guessing one value for all (rev-vdW-DF2 was 4.0 decades off, too high in 8, and misses). About half of those references are our estimates from the dose that saturates a face, whereas the calculation is for its best site. The 12 chances that H₂ or CH₄ reacts at a collision with a metal were 1.6 decades off, too high in 12, which passes (rev-vdW-DF2 was 1.0 decades off, too high in 10, and passes). The 43 full layers' densities were 27% off, which misses. On metals the outcome was right for 42 of 43 molecules that react on heating, and 18 of 27 that leave whole, which misses. Another 5 of its slowest cases hadn't ended. No rate was checked for a precursor of Mo, Ru or Hf, on a native oxide, or for any precursor on a layer.", "definitions": "Energies are electronic ones, in eV, with no zero-point term. A binding energy, a top and a reaction energy count from the surface and the molecule apart, and are negative where they lie lower. A reaction's top is its highest saddle, or what stands in for one, and its products may lie higher still. Its barrier is that top above the whole molecule's bound state, as it's given. No barrier was searched between that state and the gas or a path's start, so the desorption barrier is taken as the binding's size. A reaction's values are those of the site where its path was followed, and its product may lie lower at another. A table of the fastest reaction's rates takes each method's own fastest at each temperature. A star marks what is bound to the surface, and ·H a molecule or ligand that has taken up a hydrogen.", "rates": {"about": "Rates are by transition-state theory, from each named method's energies on r²SCAN+rVV10's structures, with a value for each temperature. The spread is the range of the methods' logarithms. rev-vdW-DF2 and optB88-vdW are close kin, so their agreement shows little. Gases are ideal, with their translation, rigid rotation, symmetry number and spin. Calculated vibrations are r²SCAN+rVV10's harmonic ones, of the whole molecule and of the surface's light atoms that it engages. A small imaginary one counts as real, and any under 50 cm⁻¹ is raised to that. Estimated vibrations come from a rule of ours, which turns a gas's rigid motions into soft vibrations and is fitted to calculated ones, so their prefactors are only typical ones. On 919 calculated states, most of them outside that fit, it misses the free energy's thermal part by 12% on average (about 13-fold in a rate at 280 °C), and by far more with bulky ligands, so it's shifted to match a like calculated state where there is one. Where H₂ meets a precursor's fragment, the estimate for a top or an added product is instead the median of the like calculated ones, which misses those by 7% on average. Every site is taken to cover 0.2 nm², to match the calculated one, to ignore its neighbours and to trap each molecule that strikes it while it's empty. Desorption follows from that by detailed balance. “At once” marks a constant over kT/h, about 10¹³ s⁻¹, where this theory fails and no spread is given. A reaction's rate is how fast an unreacted site is converted for good, if that were its only reaction. A product can fall back until its by-product leaves, or until a further step uses it up, which is assumed to take a second. Only the time that a site spends unreacted is counted, so a rate can exceed that step's. An H atom that splits off an arriving molecule on a metal is assumed not to return. The rate includes the wait for a molecule, so it can't exceed the collisions, and methods that all reach that limit may still differ on the barrier. Tunnelling, other conformers and a weakly bound molecule's free gliding are left out, so the spread isn't the whole error. These are single steps on an ideal face, and not rates of growth.", "celsius": [150, 250, 350], "pressures_Pa": {"co-reactant": 100}}, "surfaces": {"Ru(0001)": {"is": "bare Ru(0001)", "work_function_eV": {"r²SCAN+rVV10": 5.15}}, "AlN": {"is": "AlN(0001), with NH₂ on three in four of the top Al atoms and NH₃ on the rest", "note": "The slab is undoped, so the field of the crystal's spontaneous polarisation isn't screened by carriers. Its lowest empty level lies at its back, which narrows its gap and can take an adsorbate's electron.", "slab's_band_edges_from_the_vacuum_eV": {"r²SCAN+rVV10": {"highest_filled": -5.23, "lowest_empty": -2.35}, "HSE06-D3(BJ)": {"highest_filled": -5.87, "lowest_empty": -2.41}}}}, "precursor_on_the_clean_surfaces": {"Ru(0001)": {"cell": "1.01 nm², 64 atoms before the gas, 3×3 k-points and 540 eV", "doubts": ["Some of these results are doubtful; see the notes after them."], "whole_molecule": {"held_by": "9 bonds between its O and the face's Ru and 1 bond between its Ru and the face's Ru", "shortest_distances_Å": {"its O to the face's Ru": 2.13, "its Ru to the face's Ru": 2.78}, "its_most_stretched_bond": "Ru–O, by 17%", "bader_charge_of_the_bound_molecule_e": -1.9, "binding_energy_eV": {"r²SCAN+rVV10": -4.76, "rev-vdW-DF2": -4.09, "optB88-vdW": -4.15, "spread": "0.67 eV (14%)"}, "vibrations": "calculated", "desorption": {"log10_prefactor_per_second_at_250_C": 16.8, "log10_rate_constant_per_second": {"r²SCAN+rVV10": [-39.2, -28.5, -21.2], "rev-vdW-DF2": [-31.1, -21.9, -15.7], "optB88-vdW": [-31.9, -22.5, -16.2], "spread": [8.1, 6.6, 5.5]}}}, "fastest_reaction_by_r²SCAN+rVV10_at_250_C": {"equation": "RuO₄ → RuO₃* + O*", "doubts": ["Some of these results are doubtful; see the notes after them."], "sort": "scission of its Ru–O bond", "lengths_at_its_top_Å": {"Ru–O, parting": 2.31}, "bader_charge_of_the_gas's_atoms_at_its_end_e": -2.4, "reaction_energy_eV": {"r²SCAN+rVV10": -5.64, "rev-vdW-DF2": -4.83, "optB88-vdW": -4.86, "spread": "0.81 eV (14%)"}, "vibrations": "calculated", "notes_on_the_results": {"doubts": ["One of its bonds parts where no saddle was located, so its saddle is that of another stage.", "Its reaction energy is that of a lower form of the product, to which no way was calculated."]}}, "log10_rate_of_the_fastest_reaction_per_site_per_second": {"r²SCAN+rVV10": [4.3, 4.3, 4.2], "rev-vdW-DF2": [4.3, 4.3, 4.2], "optB88-vdW": [4.3, 4.3, 4.2], "spread": [0.0, 0.0, 0.0]}, "notes_on_the_results": {"doubts": ["The search for poses also met a reacted state (RuO₄ → RuO₂* + O* + O*) at about -6.7 eV in r²SCAN+rVV10, below the bound molecule and every product on the surface that is given. No path to it is given, so the molecule may be held more firmly than these values and rates suggest.", "One of its paths starts from a minimum at about -5.3 eV in r²SCAN+rVV10, which lies below the bound molecule but wasn't counted as whole. A molecule that settles there is held more firmly, and may face higher barriers, than is given."]}}, "AlN": {"cell": "1.00 nm², 144 atoms before the gas, 1×1 k-points and 540 eV", "whole_molecule": {"held_by": "no bond or hydrogen bond, going by distances", "shortest_distances_Å": {"its Ru to the face's N": 3.24}, "bader_charge_of_the_bound_molecule_e": -0.17, "binding_energy_eV": {"r²SCAN+rVV10": -0.5, "rev-vdW-DF2": -0.4, "optB88-vdW": -0.54}, "vibrations": "calculated", "desorption": {"log10_prefactor_per_second_at_250_C": 15.1, "log10_rate_constant_per_second": {"r²SCAN+rVV10": [10.5, 11.4, 12.0], "rev-vdW-DF2": [11.6, 12.3, 12.8], "optB88-vdW": [11.0, 11.6], "HSE06-D3(BJ)": [11.3, 12.0, 12.5]}}}, "fastest_reaction_by_r²SCAN+rVV10_at_250_C": {"equation": "N–H* + RuO₄ → N–RuO₃(OH)*", "doubts": ["Some of these results are doubtful; see the notes after them."], "sort": "addition of the face's N–H to its oxo ligand", "lengths_at_its_top_Å": {"N–H, parting": 1.36, "H–O, forming": 1.15, "Ru–N, forming": 2.24}, "bader_charge_of_the_gas's_atoms_at_its_end_e": -0.65, "reaction_energy_eV": {"r²SCAN+rVV10": 0.93, "rev-vdW-DF2": 1.04, "optB88-vdW": 0.94, "HSE06-D3(BJ)": 1.05, "spread": "0.12 eV (13%)"}, "vibrations": "calculated", "log10_prefactor_per_second_at_250_C": 11.8, "notes_on_the_results": {"doubts": ["By r²SCAN+rVV10 at 250 °C its product mostly falls back, so its rate rests on the assumed further step, and would be higher if that is quicker."]}}, "log10_rate_of_the_fastest_reaction_per_site_per_second": {"r²SCAN+rVV10": [-24.5, -22.3, -20.8], "rev-vdW-DF2": [-25.9, -23.4, -21.8], "optB88-vdW": [-24.6, -20.9], "HSE06-D3(BJ)": [-26.0, -23.5, -21.8]}}}, "co_reactant_on_the_clean_surface": {"Ru(0001)": {"cell": "1.01 nm², 64 atoms before the gas, 3×3 k-points and 510 eV", "doubts": ["Some of these results are doubtful; see the notes after them."], "whole_molecule": {"held_by": "2 bonds between its H and the face's Ru", "shortest_distances_Å": {"its H to the face's Ru": 1.7}, "its_most_stretched_bond": "H–H, by 28%", "bader_charge_of_the_bound_molecule_e": -0.07, "binding_energy_eV": {"r²SCAN+rVV10": -0.68, "rev-vdW-DF2": -0.51}, "vibrations": "calculated", "desorption": {"log10_prefactor_per_second_at_250_C": 14.7, "log10_rate_constant_per_second": {"r²SCAN+rVV10": [7.1, 8.5, 9.5], "rev-vdW-DF2": [9.1, 10.2, 10.9], "optB88-vdW": [10.1, 11.0, 11.6], "spread": [3.0, 2.5, 2.1]}}}, "fastest_reaction_by_r²SCAN+rVV10_at_250_C": {"equation": "H₂ → H* + H*", "doubts": ["Some of these results are doubtful; see the notes after them."], "sort": "scission of its H–H bond", "lengths_at_its_top_Å": {"H–H, parting": 1.17}, "bader_charge_of_the_gas's_atoms_at_its_end_e": -0.56, "barrier_eV": {"r²SCAN+rVV10": 0.02, "rev-vdW-DF2": 0.03, "optB88-vdW": 0.04, "spread": "0.02 eV"}, "top_eV": {"r²SCAN+rVV10": -0.66, "rev-vdW-DF2": -0.48, "optB88-vdW": -0.38, "spread": "0.28 eV (42%)"}, "reaction_energy_eV": {"r²SCAN+rVV10": -1.38, "rev-vdW-DF2": -1.17, "optB88-vdW": -1.04, "spread": "0.34 eV (25%)"}, "vibrations": "calculated", "notes_on_the_results": {"doubts": ["By r²SCAN+rVV10 at 250 °C its H could return within a second, so its rate holds only if that H is carried off."]}}, "log10_rate_of_the_fastest_reaction_per_site_per_second": {"r²SCAN+rVV10": [6.3, 6.2, 6.2], "rev-vdW-DF2": [6.3, 6.2, 6.2], "optB88-vdW": [6.3, 6.2, 6.2], "spread": [0.0, 0.0, 0.0]}, "notes_on_the_results": {"doubts": ["The bound molecule has a bond far longer than in the gas (H–H, by 28%), so it's only loosely called whole."]}}}}